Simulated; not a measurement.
{"formula": "SnS", "space_group": "P4/nmm", "property": "relaxed structure and formation energy", "method": {"name": "r²SCAN+rVV10", "program": "our DFT code", "known_error": "On layered crystals in our tests, it missed measured formation enthalpies by 0.08 eV per atom and volumes by 1.9% on average. Its competing phases and elements may have used any of our builds. Put on one zero, their energies agreed within 0.13 meV per atom in nine of ten, but about one magnetic run in fifty ended in another state."}, "notes": ["A learned potential took the relaxation's first steps, and DFT finished it. No distortion of lower symmetry was looked for, except any that an order of spins or orbitals brings, so the crystal may be unstable against one.", "The values with spin–orbit coupling rest on a further run, with no atom moved. All the others leave it out. In our tests on six compounds, our DFT code and VASP differed by 0.01 eV per atom on average in the coupling's effect on the formation energy.", "The hull is built from a list of measured and predicted phases of these elements, in the same method. Most of those were relaxed by a learned potential and then loosely by DFT, which in a few left the potential's cell as it was.", "The formation energy is relative to grey Sn and orthorhombic S₈."], "caution": "Some of these results are doubtful; see the notes after them.", "structure": {"origin_choice": 2, "cell": {"a": 4.032, "c": 6.29}, "sites": [["Sn", "2c", 0.25, 0.25, 0.24], ["S", "2c", 0.25, 0.25, 0.8325]], "relaxed_in": "r²SCAN+rVV10", "before_relaxation": {"source": "a calculated one from the Alexandria database", "space_group": "P4/nmm", "origin_choice": 2, "cell": {"a": 4.139, "c": 6.151}, "sites": [["Sn", "2c", 0.25, 0.25, 0.226], ["S", "2c", 0.25, 0.25, 0.7978]]}}, "values": {"formation_energy_eV_per_atom": -0.46, "energy_above_hull_meV_per_atom": 62, "cohesive_energy_eV_per_atom": 3.73, "band_gap_eV": 0.76, "gap_is_direct": false, "least_direct_gap_eV": 0.85, "density_g_per_cm3": 4.9, "volume_Å3_per_atom": 25.57, "magnetic_order": "none", "formation_energy_with_spin_orbit_eV_per_atom": -0.449, "band_gap_with_spin_orbit_eV": 0.76, "least_direct_gap_with_spin_orbit_eV": 0.86, "dimensions_of_bonding": 2, "is_polar": false, "nearest_neighbours_Å": {"Sn–S": 2.56}, "neighbours": {"Sn": "5 S (1 at 2.56 and 4 at 2.89 Å)", "S": "5 Sn (1 at 2.56 and 4 at 2.89 Å)"}, "lowest_mixture_of_other_formulas": [{"formula": "Sn2S3", "space_group": "Pnma", "share_of_atoms": 0.833, "formation_energy_eV_per_atom": -0.523, "structure_is_from": "the Materials Project"}, {"formula": "Sn", "share_of_atoms": 0.167}], "energy_above_that_mixture_meV_per_atom": -24}, "measured": ["Measured on SnS (alpha-SnS, orthorhombic Pnma): band gap 1.05 eV.", "Measured on SnS (α, herzenbergite): band gap 1.1 eV (bulk).", "Measured on SnS (Pnma): band gap 1.08 eV (300 K, optical absorption).", "Measured on SnS (Pnma): cohesive energy 682 kJ/mol (heats of formation).", "Measured on SnS (Pnma): density 5.08 g/cm³ (288 to 298 K).", "Measured on SnS (orthorhombic, Pnma): density 5.08 g/cm³.", "Measured on SnS (orthorhombic, Pnma): density 5.2 g/cm³.", "Measured on SnS (Pnma): formation enthalpy -100 kJ/mol (298 K).", "Measured on SnS (Pnma): formation enthalpy -100 kJ/mol, or -0.5182 eV/atom (298 K).", "Measured on SnS (Pnma): formation enthalpy -100 kJ/mol, or -0.518 eV/atom (298 K).", "Measured on SnS (orthorhombic, Pnma): smallest direct gap 1.3 eV.", "Measured on SnS (alpha-SnS, orthorhombic Pnma): smallest direct gap 1.3 eV (single crystal, 300 K, spectroscopic ellipsometry).", "Measured on SnS (Pnma): volume 24.31 Å³/atom (diffraction).", "Measured on SnS (Pnma): volume 24.54 Å³/atom (diffraction)."], "notes_on_the_results": {"notes": ["Through its 5 S, Sn shares edges with 8 Sn, and corners with 4 Sn (Sn–S–Sn 162°).", "The strongest bonds, judged by their lengths, form layers, and the shortest contact between those is Sn–S at 3.73 Å.", "The crystal lies 62 meV per atom above another structure of this formula, a measured one (COD 8104281) in space group Pnma. That structure has a formation energy of −0.522 eV per atom and 24.6 Å³ per atom, and is listed with 8 atoms in its primitive cell. On its own mesh of k-points, that structure's gap is 1.1 eV in r²SCAN+rVV10.", "No moments survive from a start with parallel spins.", "The band gap is indirect, from a point near k = (0, 0, 0.37) to Z. At their nearest, the two edges' k-points lie 0.13 Å⁻¹ apart. The least direct gap lies at a point near k = (0, 0, 0.43). Here k is in the reciprocal axes of the conventional cell.", "At its size, the gap in r²SCAN+rVV10 is typically 20 to 40% too narrow, by our tests, and can be under half the real one."]}, "run_times": {"relaxation_and_ground_state": ["The learned potential PET-MAD, first guess at the structure, which DFT may not use (4 atoms): 12 s on 4 vCPUs (AMD EPYC).", "Our DFT code, r²SCAN+rVV10 single point, 2 runs (4 atoms): 5 s (108 k-points) and 7 s (96 k-points, spin-polarised) on 4 vCPUs (AMD EPYC).", "Our DFT code, r²SCAN+rVV10 relaxation, 2 runs (4 atoms): 9 s (384 k-points, 6 steps) and 11 s (96 k-points, 8 steps) on 4 vCPUs (AMD EPYC).", "Our DFT code, r²SCAN+rVV10 single point with band energies, 4 runs (4 atoms, 216 k-points): from 5 s (bands at 28 k-points) to 9 s (bands at 146 k-points) on 4 vCPUs (AMD EPYC), summing to 26 s.", "Our DFT code, r²SCAN+rVV10+SOC single point with band energies (4 atoms, 108 k-points, bands at 13 k-points): 8 s on 4 vCPUs (AMD EPYC).", "Together these used 5.2 vCPU-minutes."]}}